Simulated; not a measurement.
{"formula": "Sr3Pt4Si2", "space_group": "C2/m", "property": "relaxed structure and formation energy", "method": {"name": "r²SCAN", "program": "our DFT code", "known_error": "On alloys and other crystals with few anions or none in our tests, it missed measured formation enthalpies by 0.05 eV per atom and volumes by 1.5% on average. Its competing phases and elements may have used any of our builds. Put on one zero, their energies agreed within 0.13 meV per atom in nine of ten, but about one magnetic run in fifty ended in another state."}, "notes": ["A learned potential took the relaxation's first steps, and DFT finished it. No distortion of lower symmetry was looked for, except any that an order of spins or orbitals brings, so the crystal may be unstable against one.", "The values with spin–orbit coupling rest on a further run, with no atom moved. All the others leave it out. In our tests on six compounds, our DFT code and VASP differed by 0.01 eV per atom on average in the coupling's effect on the formation energy.", "The hull is built from a list of measured and predicted phases of these elements, in the same method. Most of those were relaxed by a learned potential and then loosely by DFT, which in a few left the potential's cell as it was.", "In our tests the cohesive energies of 22 transition metals missed by 0.4 eV per atom on average, and a compound carries its elements' errors in proportion.", "The states at the Fermi level are averaged over about 0.1 eV.", "A label such as Sr1 counts that element's sites, in the structure's order.", "The formation energy is relative to fcc Sr (ferromagnetic in r²SCAN, unlike the real metal; the moments lower that metal by about 8 meV per Sr atom), fcc Pt and diamond Si.", "Our list of phases has no other structure of this formula, so none was compared."], "values": {"formation_energy_eV_per_atom": -0.998, "energy_above_hull_meV_per_atom": 47, "cohesive_energy_eV_per_atom": 5.16, "band_gap_eV": 0.0, "states_at_fermi_level_per_eV_per_atom": 0.35, "unenhanced_sommerfeld_coefficient_mJ_per_K2_per_mol_of_atoms": 0.83, "density_g_per_cm3": 8.96, "volume_Å3_per_atom": 22.65, "magnetic_order": "none", "formation_energy_with_spin_orbit_eV_per_atom": -0.97, "band_gap_with_spin_orbit_eV": 0.0, "states_at_fermi_level_with_spin_orbit_per_eV_per_atom": 0.34, "dimensions_of_bonding": 3, "is_polar": false, "nearest_neighbours_Å": {"Pt–Si": 2.35, "Sr–Pt": 3.09}, "neighbours": {"Sr1": "8 Pt (4 at 3.19, 2 at 3.54 and 2 at 3.57 Å) and 4 Si at 3.44 Å", "Sr2": "8 Pt at 3.09 to 3.61 Å, 3 Si (1 at 3.25 and 2 at 3.30 Å) and 1 Sr at 3.44 Å [1 more Si at 3.82 Å]", "Pt1": "3 Si (2 at 2.38 and 1 at 2.48 Å), 2 Pt at 2.87 Å and 6 Sr at 3.18 to 3.61 Å", "Pt2": "1 Si at 2.35 Å, 2 Pt at 2.72 Å and 6 Sr at 3.09 to 3.54 Å", "Si": "4 Pt (1 at 2.35, 2 at 2.38 and 1 at 2.48 Å) and 5 Sr (1 at 3.25, 2 at 3.30 and 2 at 3.44 Å) [1 more Sr at 3.82 Å]"}, "shortest_distances_of_other_pairs_Å": {"Si–Si": 3.91}, "lowest_mixture_of_other_formulas": [{"formula": "SrPtSi", "space_group": "P2_13", "share_of_atoms": 0.667, "formation_energy_eV_per_atom": -1.095, "structure_is_from": "the Materials Project"}, {"formula": "SrPt2", "space_group": "Fd-3m", "share_of_atoms": 0.333, "formation_energy_eV_per_atom": -0.946, "structure_is_from": "the Materials Project"}], "energy_above_that_mixture_meV_per_atom": 47}, "structure": {"cell": {"a": 11.59, "b": 4.211, "c": 9.014, "beta": 112.09}, "sites": [["Sr", "2a", 0, 0, 0], ["Sr", "4i", 0.3911, 0, 0.3073], ["Pt", "4i", 0.1639, 0, 0.4233], ["Pt", "4i", 0.2782, 0, 0.924], ["Si", "4i", 0.3291, 0, 0.6949]], "relaxed_in": "r²SCAN", "before_relaxation": {"source": "a calculated one from the Alexandria database", "space_group": "C2/m", "cell": {"a": 11.591, "b": 4.248, "c": 9.081, "beta": 112.02}, "sites": [["Sr", "2a", 0, 0, 0], ["Sr", "4i", 0.3906, 0, 0.3068], ["Pt", "4i", 0.1626, 0, 0.4229], ["Pt", "4i", 0.2778, 0, 0.9233], ["Si", "4i", 0.3294, 0, 0.6945]]}}, "notes_on_the_results": {"notes": ["The relaxed crystal is itself among the listed phases, one from Alexandria.", "No lower state came from starting with parallel spins."]}, "run_times": {"relaxation_and_ground_state": ["The learned potential PET-MAD, first guess at the structure, which DFT may not use (9 atoms): 14 s on 4 vCPUs (AMD EPYC).", "Our DFT code, r²SCAN single point, 2 runs (9 atoms): 14 s (180 k-points, light settings) and 17 s (60 k-points, spin-polarised) on 4 vCPUs.", "Our DFT code, r²SCAN single point, 3 runs (9 atoms): from 7 s (180 k-points, spin-polarised, light settings) to 13 s (480 k-points) on 16 vCPUs (AMD EPYC), summing to 29 s.", "Our DFT code, r²SCAN relaxation (9 atoms, 240 k-points, 7 steps): 19 s on 16 vCPUs (AMD EPYC).", "Our DFT code, r²SCAN single point with band energies (9 atoms, 240 k-points, bands at 314 k-points): 12 s on 16 vCPUs (AMD EPYC).", "Our DFT code, r²SCAN single point with density of states (9 atoms, 120 k-points, 960-point k-mesh for the density of states): 15 s on 16 vCPUs (AMD EPYC).", "Our DFT code, r²SCAN+SOC single point with density of states (9 atoms, 120 k-points, 960-point k-mesh for the density of states): 35 s on 16 vCPUs (AMD EPYC).", "Together these used 32 vCPU-minutes."]}}